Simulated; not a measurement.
{"material": "amorphous Zr₀.₈B₀.₂O₁.₆₃N₀.₁₈ on monolayer MoS₂", "family": "amorphous insulators on monolayer channels", "design": {"channel": "MoS2", "host": "Zr", "guest": "B", "share": 0.2, "nitrogen": 0.1}, "what": "one periodic stack of amorphous Zr₀.₈B₀.₂O₁.₆₃N₀.₁₈ and monolayer MoS₂, with two interfaces", "formula": "Mo12Zr33B8H8N8O70S24", "method": "A stack is periodic, with one perfect trigonal prismatic sheet of 12 formula units between the two faces of a film of the insulator. The film was melted and quenched alone by the learned potential PET-MAD, with every mass set to 25 u, and four hydrogens on each face, which extra anions balance (two H₂O in an oxide). Restraints kept it within 21 Å, the anions apart, and each hydrogen on an anion near its face. That potential, with D3's dispersion, laid the sheet on the film and set the stack's height. Then r²SCAN+rVV10 relaxed its atoms for up to about eight steps at Γ, and r²SCAN at one other k-point lined up the sheet and the film's middle by the potentials at their atoms. The insulator's edges are medians over 6 cells of the glass alone, which PET-MAD quenched and r²SCAN relaxed. They are from PBE0 with 1/ε∞ of exact exchange, in one snapshot of PET-MAD's zero-point and 300 K vibrations. The sheet is cut from the 2H crystal, as r²SCAN+rVV10 relaxes that. Its edges are the free sheet's in HSE06, each moved as spin–orbit coupling moves r²SCAN's. The code is our DFT code, but for the crystal, the spin–orbit shifts and the glass's ε∞, which are VASP's.", "check_against_measurements": {"summary": "This method failed its check, against 20 barriers for holes by photoemission on MoS₂ and WS₂ of one or more layers. A change of insulator was 1.31 eV off (root mean square), where 0.5 was allowed and predicting no change gives 1.28. The values were 1.0 eV off, and the worst, one each of TiO₂ and ZnO, 2.5 eV. Three changes of channel on silica were 0.95 eV off, against 0.57. Six conduction edges by internal photoemission were from 0.4 eV too low to 1.4 eV too high. These figures are from before hydrogen was tethered to the anions in the melt. The channel's gap, which the barrier for electrons subtracts, is unchecked, as are the density, the permittivity and the bonds.", "properties": {}}, "caveats": ["The barriers rest on the dipoles of the film's faces, which the potential and the assumed amount of hydrogen set, and the standard errors leave that out. The potential feels no long-range field, and nothing keeps a film unpolarised. So a stack's barriers are for the film's middle, between faces whose own can differ by 2 eV. An insulator that is grown on a sheet may meet it quite differently, and its screening of the sheet's gap isn't included.", "A stack has a gap if r²SCAN gives it over 0.3 eV at its one k-point. The others are averaged in, and the mean is unsound if they are the majority.", "By our own rule, a cell is partly crystallised if its cations' strongest Bragg peak is over half a perfect crystal's. Glassy ones have 0.15 to 0.4 of it, and some lie between.", "The hybrid's gaps of these glasses can miss those of real films by about 2 eV either way. Silica's is 9.9 eV against a measured 8.9 (Afanas'ev and Stesmans, 2000).", "The quick quench leaves defects in some films, such as molecules of water, or silicon with under four anions."], "against_photoemission": "This very pair wasn't compared. In the check's ZrO₂ on monolayer MoS₂, the barrier for holes is 1.51 eV below one group's measured value. In the check's ZrO₂ on multilayer MoS₂, the barrier for holes is 0.23 eV above one group's measured value. Those two groups' measurements conflict by about 1.7 eV, once the calculated change with thickness is allowed for. Nitrogen moves the valence edge, and this design may miss by another amount.", "this_stack": {"electron_barrier_ev": 1.635, "hole_barrier_ev": 1.262, "r2scan_gap_at_one_k_point_ev": 2.134}, "mean_of_all_stacks": {"electron_barrier_ev": 1.737, "hole_barrier_ev": 1.161, "percent_with_a_gap": 100.0}, "partly_crystallised": false, "strongest_bragg_peak_of_the_cations": 0.205, "closest_pair_across_without_hydrogen": {"atoms": "S–O", "angstrom": 2.99}, "hydrogens_on_no_anion": 0, "oxygens_with_two_or_more_hydrogens": 1, "quench_ps": 14.7, "structure_from_learned_potential": {"lattice_angstrom": [[11.0, 0.0, 0.0], [-5.5, 9.526, 0.0], [0.0, 0.0, 24.864]], "sites_fractional": [["Mo", 0.1513, 0.669, 0.0528], ["S", 0.817, 0.3353, 0.9909], ["S", 0.818, 0.3366, 0.115], ["Mo", 0.3188, 0.0031, 0.0539], ["S", 0.9845, 0.6696, 0.9909], ["S", 0.9852, 0.6689, 0.116], ["Mo", 0.1518, 0.1687, 0.0543], ["S", 0.8184, 0.836, 0.9917], ["S", 0.8186, 0.8358, 0.1168], ["Mo", 0.3192, 0.5025, 0.0535], ["S", 0.9847, 0.1675, 0.9915], ["S", 0.9853, 0.171, 0.1168], ["Mo", 0.4867, 0.8361, 0.0537], ["S", 0.1523, 0.5024, 0.9904], ["S", 0.1503, 0.5023, 0.1143], ["Mo", 0.4861, 0.3358, 0.0542], ["S", 0.1514, 0.0024, 0.9915], ["S", 0.1511, 0.002, 0.1164], ["Mo", 0.6523, 0.669, 0.0542], ["S", 0.3191, 0.3349, 0.9916], ["S", 0.3192, 0.3363, 0.1166], ["Mo", 0.8181, 0.002, 0.0544], ["S", 0.4867, 0.6695, 0.9913], ["S", 0.4852, 0.6691, 0.1164], ["Mo", 0.6512, 0.1682, 0.0537], ["S", 0.32, 0.8367, 0.9911], ["S", 0.3186, 0.8355, 0.1155], ["Mo", 0.8178, 0.5027, 0.0534], ["S", 0.4856, 0.1696, 0.9914], ["S", 0.4857, 0.1693, 0.1166], ["Mo", 0.9846, 0.8356, 0.0539], ["S", 0.6513, 0.5025, 0.9915], ["S", 0.6523, 0.5027, 0.1166], ["Mo", 0.9842, 0.3353, 0.0527], ["S", 0.653, 0.0025, 0.9915], ["S", 0.6518, 0.0028, 0.1166], ["Zr", 0.4122, 0.8357, 0.745], ["O", 0.7658, 0.2183, 0.3873], ["N", 0.5042, 0.0543, 0.7518], ["Zr", 0.7316, 0.2272, 0.7555], ["Zr", 0.0524, 0.7877, 0.7508], ["O", 0.8528, 0.4673, 0.4973], ["Zr", 0.9861, 0.97, 0.6612], ["Zr", 0.6593, 0.8922, 0.6439], ["O", 0.674, 0.4052, 0.2703], ["O", 0.3761, 0.8544, 0.2442], ["Zr", 0.5588, 0.9277, 0.5195], ["O", 0.3921, 0.4814, 0.5082], ["Zr", 0.8834, 0.6737, 0.483], ["O", 0.4282, 0.514, 0.3945], ["O", 0.9599, 0.9077, 0.4423], ["O", 0.0972, 0.6029, 0.6362], ["Zr", 0.3616, 0.3515, 0.7136], ["O", 0.3559, 0.1504, 0.7227], ["N", 0.0846, 0.3415, 0.619], ["O", 0.1686, 0.7555, 0.3111], ["O", 0.8475, 0.6509, 0.2771], ["O", 0.2673, 0.0613, 0.2348], ["O", 0.4015, 0.39, 0.7941], ["O", 0.417, 0.7061, 0.3345], ["Zr", 0.5643, 0.7492, 0.392], ["O", 0.8609, 0.0597, 0.6604], ["O", 0.2801, 0.4694, 0.7015], ["O", 0.5446, 0.7699, 0.5825], ["O", 0.544, 0.117, 0.3144], ["O", 0.8104, 0.3833, 0.6026], ["O", 0.1511, 0.4413, 0.3253], ["O", 0.1004, 0.4621, 0.7799], ["O", 0.1975, 0.507, 0.227], ["O", 0.1556, 0.1934, 0.6745], ["O", 0.1864, 0.575, 0.5247], ["B", 0.1664, 0.2765, 0.6302], ["Zr", 0.844, 0.2758, 0.4655], ["O", 0.929, 0.8786, 0.7453], ["O", 0.0335, 0.0018, 0.5827], ["Zr", 0.7225, 0.7115, 0.7358], ["O", 0.1802, 0.6748, 0.7361], ["O", 0.7845, 0.1314, 0.8081], ["O", 0.5648, 0.2878, 0.3995], ["O", 0.826, 0.6788, 0.4016], ["Zr", 0.6402, 0.3502, 0.538], ["O", 0.6179, 0.5772, 0.3038], ["O", 0.8889, 0.3047, 0.6964], ["Zr", 0.0953, 0.4629, 0.694], ["B", 0.2168, 0.1293, 0.2662], ["N", 0.646, 0.1612, 0.4941], ["O", 0.7761, 0.403, 0.7923], ["Zr", 0.584, 0.6433, 0.5326], ["O", 0.948, 0.3043, 0.5371], ["O", 0.6311, 0.289, 0.6973], ["O", 0.0994, 0.3837, 0.4483], ["O", 0.0054, 0.8736, 0.3536], ["Zr", 0.2606, 0.1307, 0.5461], ["Zr", 0.7021, 0.4641, 0.6563], ["O", 0.3196, 0.9899, 0.3809], ["Zr", 0.0065, 0.5247, 0.5621], ["O", 0.8896, 0.3508, 0.2361], ["Zr", 0.2038, 0.8163, 0.6151], ["Zr", 0.1634, 0.0412, 0.4005], ["Zr", 0.8353, 0.0707, 0.3708], ["O", 0.6568, 0.5225, 0.4824], ["O", 0.0641, 0.7013, 0.4321], ["O", 0.8092, 0.7803, 0.525], ["Zr", 0.7541, 0.2917, 0.3071], ["O", 0.531, 0.2676, 0.6061], ["Zr", 0.1857, 0.3877, 0.5297], ["O", 0.7782, 0.798, 0.6543], ["O", 0.7705, 0.0193, 0.5595], ["O", 0.8571, 0.0951, 0.4542], ["Zr", 0.2009, 0.3624, 0.3906], ["Zr", 0.064, 0.3218, 0.2591], ["B", 0.8874, 0.8293, 0.3911], ["O", 0.2934, 0.0342, 0.6092], ["B", 0.5114, 0.5113, 0.8038], ["Zr", 0.4868, 0.3893, 0.436], ["O", 0.117, 0.1761, 0.5073], ["O", 0.3589, 0.8625, 0.5537], ["N", 0.3227, 0.6905, 0.8089], ["O", 0.6134, 0.9538, 0.3791], ["O", 0.4433, 0.2607, 0.5057], ["O", 0.2177, 0.989, 0.4821], ["O", 0.6362, 0.0726, 0.6342], ["O", 0.8706, 0.1812, 0.3006], ["Zr", 0.8554, 0.2138, 0.6134], ["Zr", 0.4782, 0.1077, 0.659], ["O", 0.0795, 0.8439, 0.6704], ["Zr", 0.2281, 0.8058, 0.4863], ["O", 0.2716, 0.3013, 0.5932], ["O", 0.8912, 0.4696, 0.344], ["O", 0.952, 0.6409, 0.8071], ["B", 0.7071, 0.5362, 0.2826], ["B", 0.8466, 0.5397, 0.7759], ["O", 0.579, 0.8136, 0.7176], ["O", 0.2462, 0.1193, 0.32], ["O", 0.255, 0.9369, 0.7742], ["Zr", 0.2696, 0.6544, 0.284], ["O", 0.4284, 0.907, 0.4551], ["O", 0.9676, 0.3445, 0.8753], ["Zr", 0.3394, 0.9927, 0.2973], ["N", 0.8307, 0.5934, 0.7227], ["O", 0.3708, 0.8754, 0.6673], ["O", 0.553, 0.5028, 0.6908], ["O", 0.675, 0.5316, 0.5822], ["O", 0.0522, 0.1551, 0.3733], ["B", 0.1959, 0.6003, 0.7823], ["O", 0.7801, 0.8579, 0.372], ["N", 0.5805, 0.778, 0.474], ["N", 0.056, 0.7288, 0.5438], ["Zr", 0.9885, 0.6709, 0.3552], ["Zr", 0.9155, 0.9967, 0.5136], ["O", 0.2849, 0.2453, 0.4207], ["B", 0.3712, 0.0549, 0.7547], ["Zr", 0.536, 0.0866, 0.4063], ["O", 0.1521, 0.2021, 0.2504], ["N", 0.6242, 0.6339, 0.8067], ["H", 0.883, 0.4021, 0.2059], ["H", 0.383, 0.8684, 0.2056], ["H", 0.5261, 0.4977, 0.3101], ["H", 0.8934, 0.6318, 0.2479], ["H", 0.9114, 0.3891, 0.8774], ["H", 0.3595, 0.6571, 0.8393], ["H", 0.8478, 0.1779, 0.8384], ["H", 0.0233, 0.3861, 0.8427]]}, "structure_after_r2scan": {"lattice_angstrom": [[11.0, 0.0, 0.0], [-5.5, 9.526, 0.0], [0.0, 0.0, 24.864]], "sites_fractional": [["Mo", 0.1359, 0.6938, 0.0475], ["S", 0.8024, 0.3605, 0.9849], ["S", 0.8031, 0.3617, 0.1101], ["Mo", 0.3029, 0.0279, 0.0484], ["S", 0.9693, 0.6947, 0.9849], ["S", 0.9696, 0.6936, 0.1107], ["Mo", 0.1364, 0.194, 0.0486], ["S", 0.8029, 0.8612, 0.9855], ["S", 0.8029, 0.8604, 0.1112], ["Mo", 0.3025, 0.5274, 0.048], ["S", 0.9696, 0.1929, 0.9857], ["S", 0.9702, 0.1955, 0.1115], ["Mo", 0.4699, 0.8607, 0.0481], ["S", 0.1364, 0.5274, 0.9845], ["S", 0.1352, 0.5278, 0.1098], ["Mo", 0.4696, 0.3607, 0.0484], ["S", 0.1364, 0.0279, 0.9855], ["S", 0.136, 0.0273, 0.1113], ["Mo", 0.6361, 0.6941, 0.0482], ["S", 0.3026, 0.3602, 0.9855], ["S", 0.3031, 0.3614, 0.1113], ["Mo", 0.803, 0.0275, 0.0487], ["S", 0.4696, 0.6941, 0.9853], ["S", 0.4689, 0.6935, 0.1111], ["Mo", 0.6357, 0.1938, 0.0481], ["S", 0.3036, 0.8615, 0.9853], ["S", 0.3025, 0.8601, 0.1106], ["Mo", 0.8027, 0.5279, 0.0476], ["S", 0.4693, 0.1941, 0.9854], ["S", 0.4697, 0.1941, 0.1112], ["Mo", 0.9697, 0.861, 0.0482], ["S", 0.6355, 0.5274, 0.9852], ["S", 0.6367, 0.5276, 0.1109], ["Mo", 0.9697, 0.3609, 0.0475], ["S", 0.6369, 0.0273, 0.9855], ["S", 0.6357, 0.0274, 0.1112], ["Zr", 0.4181, 0.8287, 0.7466], ["O", 0.7681, 0.2108, 0.3887], ["N", 0.5108, 0.0474, 0.7541], ["Zr", 0.7377, 0.2202, 0.7564], ["Zr", 0.0594, 0.7811, 0.7532], ["O", 0.858, 0.4601, 0.4991], ["Zr", 0.9942, 0.9655, 0.6637], ["Zr", 0.6668, 0.8856, 0.6453], ["O", 0.6725, 0.4003, 0.2757], ["O", 0.3768, 0.8471, 0.2436], ["Zr", 0.5623, 0.9186, 0.5209], ["O", 0.3972, 0.4723, 0.509], ["Zr", 0.8876, 0.6653, 0.4849], ["O", 0.4316, 0.506, 0.3955], ["O", 0.9655, 0.9, 0.4441], ["O", 0.1017, 0.5969, 0.6381], ["Zr", 0.3683, 0.3456, 0.7161], ["O", 0.3629, 0.1445, 0.7248], ["N", 0.0906, 0.3376, 0.6201], ["O", 0.1742, 0.7474, 0.3128], ["O", 0.8484, 0.6449, 0.2808], ["O", 0.2694, 0.0552, 0.2356], ["O", 0.4086, 0.3871, 0.7964], ["O", 0.4218, 0.6989, 0.3339], ["Zr", 0.5696, 0.7406, 0.3917], ["O", 0.8678, 0.0539, 0.662], ["O", 0.2869, 0.463, 0.7027], ["O", 0.5516, 0.7633, 0.5835], ["O", 0.5462, 0.109, 0.3157], ["O", 0.8154, 0.3754, 0.604], ["O", 0.1579, 0.4344, 0.3243], ["O", 0.1049, 0.4543, 0.7809], ["O", 0.1898, 0.5, 0.2256], ["O", 0.1616, 0.1887, 0.6759], ["O", 0.192, 0.566, 0.527], ["B", 0.1718, 0.2722, 0.6317], ["Zr", 0.8477, 0.2691, 0.467], ["O", 0.9364, 0.8723, 0.7473], ["O", 0.0379, 0.9938, 0.5846], ["Zr", 0.7292, 0.7046, 0.7374], ["O", 0.1863, 0.6682, 0.7382], ["O", 0.7911, 0.117, 0.806], ["O", 0.5668, 0.2789, 0.4024], ["O", 0.8316, 0.6713, 0.4031], ["Zr", 0.6437, 0.3412, 0.5397], ["O", 0.622, 0.5761, 0.3103], ["O", 0.8949, 0.2993, 0.6973], ["Zr", 0.1014, 0.4573, 0.6955], ["B", 0.2192, 0.1238, 0.2669], ["N", 0.6511, 0.155, 0.4969], ["O", 0.7838, 0.3949, 0.7943], ["Zr", 0.5883, 0.6347, 0.5342], ["O", 0.9527, 0.297, 0.5383], ["O", 0.6363, 0.2821, 0.6994], ["O", 0.1039, 0.3764, 0.4491], ["O", 0.012, 0.866, 0.3554], ["Zr", 0.2636, 0.1226, 0.5476], ["Zr", 0.7093, 0.4573, 0.6579], ["O", 0.3233, 0.9836, 0.3817], ["Zr", 0.0122, 0.5158, 0.5641], ["O", 0.8842, 0.3384, 0.2356], ["Zr", 0.2083, 0.8096, 0.6165], ["Zr", 0.167, 0.0351, 0.4023], ["Zr", 0.8393, 0.0639, 0.3726], ["O", 0.6622, 0.5155, 0.484], ["O", 0.0706, 0.6919, 0.4337], ["O", 0.8145, 0.7715, 0.5272], ["Zr", 0.7557, 0.2845, 0.3086], ["O", 0.5377, 0.2613, 0.6083], ["Zr", 0.1897, 0.3788, 0.5307], ["O", 0.7856, 0.7922, 0.6563], ["O", 0.7748, 0.011, 0.5621], ["O", 0.8589, 0.0867, 0.4558], ["Zr", 0.2042, 0.355, 0.3909], ["Zr", 0.0637, 0.3142, 0.2589], ["B", 0.8937, 0.8223, 0.3927], ["O", 0.2991, 0.0274, 0.6104], ["B", 0.5198, 0.5081, 0.8058], ["Zr", 0.4895, 0.3822, 0.4386], ["O", 0.1193, 0.1659, 0.5082], ["O", 0.3637, 0.854, 0.5555], ["N", 0.3265, 0.683, 0.8113], ["O", 0.6172, 0.9451, 0.3805], ["O", 0.4467, 0.2533, 0.508], ["O", 0.2236, 0.9822, 0.4837], ["O", 0.6423, 0.0661, 0.6377], ["O", 0.8756, 0.1776, 0.3026], ["Zr", 0.86, 0.2063, 0.6148], ["Zr", 0.4828, 0.1005, 0.6607], ["O", 0.0883, 0.8404, 0.6729], ["Zr", 0.2326, 0.7989, 0.4878], ["O", 0.2755, 0.2943, 0.5941], ["O", 0.8982, 0.4626, 0.3442], ["O", 0.958, 0.6344, 0.8092], ["B", 0.7081, 0.5319, 0.2881], ["B", 0.8528, 0.5322, 0.7778], ["O", 0.5838, 0.8065, 0.719], ["O", 0.249, 0.1133, 0.3209], ["O", 0.2619, 0.9306, 0.7762], ["Zr", 0.2733, 0.647, 0.2832], ["O", 0.4328, 0.901, 0.4567], ["O", 0.971, 0.3368, 0.8759], ["Zr", 0.3409, 0.9858, 0.2981], ["N", 0.8375, 0.5863, 0.7247], ["O", 0.375, 0.8685, 0.6694], ["O", 0.5602, 0.4958, 0.6936], ["O", 0.6777, 0.5237, 0.5844], ["O", 0.0551, 0.1467, 0.3752], ["B", 0.2003, 0.593, 0.7844], ["O", 0.7873, 0.8524, 0.3737], ["N", 0.585, 0.7691, 0.4748], ["N", 0.0609, 0.7211, 0.5459], ["Zr", 0.9942, 0.6638, 0.3573], ["Zr", 0.9183, 0.9879, 0.5152], ["O", 0.2886, 0.239, 0.4218], ["B", 0.3785, 0.0488, 0.7568], ["Zr", 0.5385, 0.0783, 0.4073], ["O", 0.1545, 0.1967, 0.2512], ["N", 0.6341, 0.6299, 0.8086], ["H", 0.8793, 0.3929, 0.2062], ["H", 0.3788, 0.8639, 0.2054], ["H", 0.5294, 0.499, 0.3183], ["H", 0.8915, 0.622, 0.2516], ["H", 0.9129, 0.3797, 0.8749], ["H", 0.3635, 0.6509, 0.8421], ["H", 0.8528, 0.1597, 0.8367], ["H", 0.0302, 0.3777, 0.8441]]}, "definitions": "The barrier for holes is the channel's valence edge less the insulator's, and that for electrons is the insulator's conduction edge less the channel's. By our own rule, the glass's valence edge passes over one filled level for every 20 anions, which in oxides usually puts it 0.2 to 0.7 eV under the highest, and with nitrogen can put it further. Its conduction edge passes over up to as many empty levels that are spread over fewer than ten atoms.", "run_times": ["r²SCAN and HSE06 on the channel in our DFT code, 2 runs (3 to 12 atoms): 8 to 30 s each on 16 vCPUs (AMD EPYC, Intel Xeon).", "melt, quench and vibrations of the glass with PET-MAD, 6 runs (104 atoms): 1,571 to 3,755 s each on 4 vCPUs (AMD EPYC).", "r²SCAN relaxation of the glass in our DFT code, 6 runs (104 atoms): 183 to 572 s each on 16 vCPUs (AMD EPYC).", "levels of the glass in our DFT code, once with HSE06 and twice with dielectric-dependent PBE0, 6 runs (104 atoms): 199 to 357 s each on 16 vCPUs (AMD EPYC, Intel Xeon).", "melt and quench of the film with PET-MAD, 16 runs (127 atoms): 1,242 to 2,470 s each on 4 vCPUs (AMD EPYC, Intel Xeon).", "relaxation of the sheet on the film with PET-MAD and D3, 16 runs (163 atoms): 419 to 796 s each on 4 vCPUs (AMD EPYC).", "r²SCAN+rVV10 relaxation of the stack in our DFT code, 16 runs (163 atoms): 75 to 118 s each on 16 vCPUs (AMD EPYC, Intel Xeon)."]}